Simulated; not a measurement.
{"formula": "C14H22CoN4O10", "space_group": "P-1", "property": "relaxed structure and formation energy", "method": {"name": "r²SCAN+rVV10", "program": "dft", "known_error": "On molecular and organic crystals with hydrogen in our tests, none with a Hubbard U, it put 14 formation energies 0.1 eV per atom below their measured enthalpies, and made volumes 5% too small, on average. Its competing phases and elements may have used any of our builds. Put on one zero, their energies agreed within 0.13 meV per atom in nine of ten, but about one magnetic run in fifty ended in another state."}, "notes": ["The hull is built from a list of measured and predicted phases of these elements, in the same method. Most of those were relaxed by a learned potential and then loosely by DFT, which in a few left the potential's cell as it was.", "In our tests the cohesive energies of 22 transition metals missed by 0.4 eV per atom on average, and a compound carries its elements' errors in proportion.", "The formation energy leaves out zero-point energy, which matters with so much hydrogen.", "The cohesive energy is relative to free atoms, and not to free molecules.", "An organic compound can lie far above the hull and still keep, since its bonds change only over high barriers.", "The groups are judged by their atoms' distances, and leave out bonds to metals.", "A label such as N1 counts that element's sites, in the structure's order.", "The formation energy is relative to N₂ molecules, H₂ molecules, ferromagnetic fcc Co (lower in r²SCAN+rVV10 than its usual form), graphite and O₂ molecules.", "Our list of phases has no other structure of this formula, so none was compared.", "Without a U, the gap in r²SCAN+rVV10 of a compound with moments on an open d shell can be several times too narrow.", "r²SCAN+rVV10 can choose the wrong magnetic order, or give one to a crystal that really has none."], "caution": "Some of these results are doubtful; see the notes after them.", "values": {"formation_energy_eV_per_atom": -0.36, "energy_above_hull_meV_per_atom": 321, "cohesive_energy_eV_per_atom": 4.52, "band_gap_eV": 1.77, "gap_is_direct": false, "least_direct_gap_eV": 1.79, "density_g_per_cm3": 1.74, "volume_Å3_per_atom": 8.69, "magnetic_order": "ferromagnetic", "kind_of_order_is_decided_in_this_method": false, "net_moment_μB_per_formula_unit": 3.0, "covalent_groups_of_non_metals_per_formula_unit": {"C7H9NO": 2, "NO3": 2, "H2O": 2}, "dimensions_of_bonding": 0, "is_polar": false, "nearest_neighbours_Å": {"H–O": 0.98, "H–C": 1.08, "N–O": 1.25, "N–C": 1.34, "Co–O": 2.07}, "neighbours": {"N1": "2 C at 1.34 and 1.35 Å (118° apart) and 1 Co at 2.12 Å", "N2": "3 O at 1.25 Å", "H1, H2, H3, H5, H6, H8, H9 and H11": "1 C at 1.08 to 1.10 Å", "H4": "1 O at 0.99 Å, facing 1 O at 1.67 Å (O–H···O 172°)", "H7 and H10": "1 O at 0.98 Å, facing 1 O at 1.75 to 1.77 Å (O–H···O 170 to 172°)", "Co": "4 O (2 at 2.07 and 2 at 2.12 Å) and 2 N at 2.12 Å [CoO₄N₂ octahedron]", "C1": "2 H at 1.09 Å (107° apart) and 2 C at 1.50 and 1.52 Å (C–C–C 114°)", "C2": "1 H at 1.08 Å, 1 N at 1.34 Å and 1 C at 1.38 Å (N–C–C 123°)", "C3": "1 N at 1.35 Å and 2 C at 1.39 and 1.50 Å", "C4": "2 H at 1.09 and 1.10 Å (108° apart), 1 O at 1.43 Å and 1 C at 1.52 Å (O–C–C 110°)", "C5, C6 and C7": "1 H at 1.08 Å and 2 C at 1.38 to 1.39 Å (C–C–C 118 to 120°)", "O1": "1 H at 0.99 Å, 1 C at 1.43 Å and 1 Co at 2.07 Å (C–O–Co 127°)", "O2": "2 H at 0.98 Å (108° apart) and 1 Co at 2.12 Å", "O3, O4 and O5": "1 N at 1.25 Å"}, "lowest_mixture_of_other_formulas": [{"formula": "(NH4)2CO3·H2O", "space_group": "Pnma", "share_of_atoms": 0.667, "formation_energy_eV_per_atom": -0.855, "structure_is_from": "OQMD"}, {"formula": "C", "share_of_atoms": 0.235}, {"formula": "H2O", "space_group": "R-3", "share_of_atoms": 0.059, "formation_energy_eV_per_atom": -1.067, "structure_is_from": "the Materials Project"}, {"formula": "Co3O4", "space_group": "Fd-3m", "share_of_atoms": 0.034, "formation_energy_eV_per_atom": -1.409, "structure_is_from": "the Materials Project"}, {"formula": "Co", "share_of_atoms": 0.005}], "energy_above_that_mixture_meV_per_atom": 321}, "structure": {"cell": {"a": 7.536, "b": 8.109, "c": 8.796, "alpha": 96.84, "beta": 114.31, "gamma": 108.85}, "sites": [["N", "2i", 0.1401, 0.0103, 0.2671], ["N", "2i", 0.3236, 0.5955, 0.8999], ["H", "2i", 0.0369, 0.7357, 0.7221], ["H", "2i", 0.1508, 0.7634, 0.1987], ["H", "2i", 0.1899, 0.4077, 0.4753], ["H", "2i", 0.2009, 0.3455, 0.0111], ["H", "2i", 0.2245, 0.5261, 0.2464], ["H", "2i", 0.2846, 0.7309, 0.4991], ["H", "2i", 0.303, 0.8911, 0.0062], ["H", "2i", 0.2962, 0.2539, 0.6708], ["H", "2i", 0.3552, 0.9827, 0.7403], ["H", "2i", 0.4047, 0.1074, 0.0693], ["H", "2i", 0.4124, 0.4279, 0.3177], ["Co", "1a", 0, 0, 0], ["C", "2i", 0.1358, 0.3072, 0.3536], ["C", "2i", 0.1818, 0.8676, 0.307], ["C", "2i", 0.1821, 0.1475, 0.3974], ["C", "2i", 0.2417, 0.3982, 0.2539], ["C", "2i", 0.2577, 0.8506, 0.4741], ["C", "2i", 0.2648, 0.1419, 0.5693], ["C", "2i", 0.2994, 0.9907, 0.6079], ["O", "2i", 0.1414, 0.2817, 0.0799], ["O", "2i", 0.2745, 0.9992, 0.9877], ["O", "2i", 0.2735, 0.4276, 0.8709], ["O", "2i", 0.3138, 0.6808, 0.0227], ["O", "2i", 0.3821, 0.6766, 0.8049]], "relaxed_in": "r²SCAN+rVV10", "before_relaxation": {"source": "a measured one from the Crystallography Open Database", "space_group": "P-1", "cell": {"a": 7.775, "b": 8.2, "c": 8.85, "alpha": 96.82, "beta": 113.42, "gamma": 109.19}, "sites": [["N", "2i", 0.1346, 0.0106, 0.2672], ["N", "2i", 0.3252, 0.6006, 0.9004], ["H", "2i", 0.0147, 0.7331, 0.7158], ["H", "2i", 0.1511, 0.7755, 0.2192], ["H", "2i", 0.1823, 0.3985, 0.4601], ["H", "2i", 0.185, 0.333, 0.023], ["H", "2i", 0.23, 0.5136, 0.25], ["H", "2i", 0.2793, 0.7551, 0.4975], ["H", "2i", 0.291, 0.905, 0.004], ["H", "2i", 0.2934, 0.2443, 0.6554], ["H", "2i", 0.3514, 0.9931, 0.7214], ["H", "2i", 0.369, 0.085, 0.051], ["H", "2i", 0.3859, 0.418, 0.3077], ["Co", "1a", 0, 0, 0], ["C", "2i", 0.1359, 0.3073, 0.3522], ["C", "2i", 0.1768, 0.8707, 0.3088], ["C", "2i", 0.1789, 0.1483, 0.3967], ["C", "2i", 0.2387, 0.396, 0.2515], ["C", "2i", 0.2552, 0.8579, 0.4743], ["C", "2i", 0.2617, 0.1453, 0.5664], ["C", "2i", 0.298, 0.998, 0.6059], ["O", "2i", 0.1394, 0.2817, 0.0785], ["O", "2i", 0.2658, 0.9972, 0.9906], ["O", "2i", 0.2714, 0.4342, 0.8684], ["O", "2i", 0.3157, 0.6833, 0.0229], ["O", "2i", 0.3878, 0.6834, 0.8092]]}}, "measured": ["Measured at 150 K: a = 7.775 Å, b = 8.200 Å, c = 8.850 Å, α = 96.82°, β = 113.42° and γ = 109.19° (Mobin and Mohammad, Dalton transactions, 2014; COD 7031540). The relaxed volume is 5.3% smaller. In the measured cell, the relaxed fractional coordinates put every atom but H within 0.08 Å of its measured place, and every H within 0.25 Å. A measured place of H is often rough, above all where it was found with X-rays, which hardly see H and put it too near the atom that it is bonded to."], "notes_on_the_results": {"notes": ["DFT reaches this structure both by itself and after a learned potential has taken the relaxation's first steps. No distortion of lower symmetry was looked for, except any that an order of spins or orbitals brings, so the crystal may be unstable against one.", "Another state ties with parallel spins, which are shown by convention.", "Its volume ends 5% smaller than in the measured structure from which it began. The calculation leaves out thermal and zero-point expansion.", "The strongest bonds, judged by their lengths, form separate CoC₁₄O₄N₂H₂₂ and NO₃ groups, and the shortest contact between those is H–O at 1.67 Å. Between atoms other than H it is O–O at 2.65 Å.", "The magnetic order is undecided, since the lowest states are too close to rank with confidence. The spins lie 7.5 Å or more apart and hardly couple, so they would be paramagnetic at all but the lowest temperatures.", "The band gap is indirect, from the zone-boundary point k = (0, 0.5, 0) to the zone-boundary point k = (0.5, −0.5, 0). Both edges of the gap belong to the minority spin. The least direct gap within one spin lies at Γ. Here k is in the reciprocal axes of the conventional cell."]}, "run_times": {"relaxation_and_ground_state": ["The learned potential PET-OMat, first guess at the structure, which DFT may not use (51 atoms): 17 s on 4 vCPUs (Intel Xeon).", "r²SCAN+rVV10 single point, 17 runs: from 7 s (51 atoms, 3×3×3 k-mesh, light settings) to 78 s (51 atoms, 96 k-points, spin-polarised) on 16 vCPUs, summing to 6.3 min.", "r²SCAN+rVV10 relaxation, 8 runs (spin-polarised): from 16 s (51 atoms, 3×3×3 k-mesh, 2 steps) to 1.7 min (102 atoms, 48 k-points, 2 steps) on 16 vCPUs, summing to 6.9 min.", "r²SCAN+rVV10 single point with band energies, 2 runs (51 atoms, 96 k-points, spin-polarised): 45 s (bands at 44 k-points) and 4.1 min (bands at 107 k-points) on 16 vCPUs.", "Together these used 4.8 vCPU-hours."]}}